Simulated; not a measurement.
{"formula": "C12H10Cl2NNaO5", "space_group": "P-1", "property": "orbital make-up of the electronic states", "method": {"name": "r²SCAN+rVV10, with Löwdin's projections of the states", "program": "our DFT code", "known_error": "In our tests on 61 crystals, our DFT code and VASP agreed within 0.05 eV on a centre and 1 point on a share nine times in ten, but another choice of orbitals often changes a share by 10 to 60% of itself, and typically moves a centre by 0.1 eV, or by 0.3 for an early metal's d and 0.7 for a metal's p."}, "notes": ["Our DFT code projects the states on free atoms' orbitals, made orthogonal by Löwdin's method, and our own script averages over energy, so counts and shares are approximate.", "A shell's centre is the mean energy of the middle 80% of its filled states, over all its element's atoms, and its marks are the means around their 10% and 90% points. Its count includes its share of the bonds, so a formally empty shell has one too.", "Energies are from the valence-band top, and states are counted down to −12 eV. A shell may have gaps between its marks, so its centre is a mean and needn't be a level. Weight in a distant band can pull a mark far out, and the centre too.", "The shares of the highest filled and the lowest empty state are means over any states that are degenerate with them. Those within 0.3 eV can differ, since a flatter band nearby can outweigh that state.", "The rest of the states lies in shells that aren't named, such as most elements' outer s, or in no orbital, as between the atoms. Most metals' empty p shells aren't projected on, so their neighbours' counts and shares take in part of that weight.", "The remaining notes are on the crystal's structure and ground state.", "The gap in r²SCAN+rVV10 is typically 20 to 30% too narrow, by our tests."], "caution": "Some of these results are doubtful; see the notes after them.", "values": {"filled_shells": {"C 2p": {"electrons_per_atom": 2.4, "centre_eV": -5.88, "lower_mark_eV": -9.3, "upper_mark_eV": -2.0}, "O 2p": {"electrons_per_atom": 4.7, "centre_eV": -4.27, "lower_mark_eV": -8.0, "upper_mark_eV": -1.3}, "N 2p": {"electrons_per_atom": 2.7, "centre_eV": -6.81, "lower_mark_eV": -10.1, "upper_mark_eV": -3.5}, "H 1s": {"electrons_per_atom": 0.5, "centre_eV": -6.72, "lower_mark_eV": -9.4, "upper_mark_eV": -4.6}, "Cl 3p": {"electrons_per_atom": 5.1, "centre_eV": -3.91, "lower_mark_eV": -6.9, "upper_mark_eV": -2.0}}, "shares_within_0.3_eV_of_the_valence_band_top_percent": {"C 2p": 54, "O 2p": 26, "Cl 3p": 19, "the rest": 2}, "shares_within_0.3_eV_of_the_conduction_band_bottom_percent": {"C 2p": 52, "O 2p": 44, "the rest": 3}, "shares_of_the_highest_filled_state_percent": {"C 2p": 56, "O 2p": 27, "Cl 3p": 16, "the rest": 1}, "shares_of_the_lowest_empty_state_percent": {"C 2p": 53, "O 2p": 43, "N 2p": 1, "the rest": 3}}, "structure": {"cell": {"a": 4.877, "b": 8.141, "c": 16.332, "alpha": 87.16, "beta": 83.53, "gamma": 90.41}, "sites": [["Na", "2i", 0.2082, 0.0337, 0.2433], ["C", "2i", -0.0095, 0.4412, 0.6941], ["C", "2i", 0.0397, 0.9166, 0.923], ["C", "2i", 0.0511, 0.5054, 0.1636], ["C", "2i", 0.0609, 0.9319, 0.5798], ["C", "2i", 0.1084, 0.5165, 0.3866], ["C", "2i", 0.1547, 0.3857, 0.8503], ["C", "2i", 0.1669, 0.9416, 0.0639], ["C", "2i", 0.1659, 0.9382, 0.4282], ["C", "2i", 0.1862, 0.8656, 0.988], ["C", "2i", 0.1959, 0.3284, 0.706], ["C", "2i", 0.2083, 0.8783, 0.5081], ["C", "2i", 0.2779, 0.3011, 0.7841], ["O", "2i", 0.0603, 0.8569, 0.8533], ["O", "2i", 0.0961, 0.8816, 0.6517], ["O", "2i", 0.3011, 0.9026, 0.1219], ["O", "2i", 0.2964, 0.8943, 0.3632], ["O", "2i", 0.4734, 0.7506, 0.747], ["N", "2i", 0.1263, 0.4812, 0.2399], ["H", "2i", -0.0017, 0.4108, 0.5658], ["H", "2i", 0.0711, 0.386, 0.4031], ["H", "2i", 0.1594, 0.434, 0.1165], ["H", "2i", 0.2165, 0.3655, 0.9114], ["H", "2i", 0.3294, 0.541, 0.3841], ["H", "2i", 0.2831, 0.3972, 0.2483], ["H", "2i", 0.2926, 0.2632, 0.6543], ["H", "2i", 0.3371, 0.7694, 0.7948], ["H", "2i", 0.3746, 0.7828, 0.6996], ["H", "2i", 0.4385, 0.2146, 0.7949], ["Cl", "2i", 0.41, 0.701, 0.9739], ["Cl", "2i", 0.4662, 0.7347, 0.5191]], "relaxed_in": "r²SCAN+rVV10", "starting_structure": "a measured one from the Crystallography Open Database"}, "ground_state": {"method": "r²SCAN+rVV10", "program": "our DFT code", "energy_above_hull_meV_per_atom": 269, "magnetic_order": "none"}, "notes_on_the_results": {"notes": ["What a shell has below the lowest energy that is counted, as in the 2s bands of N, O and F, is left out, so its count can be short. That limit may run through a band here, so the marks and centres of N 2p may depend on it.", "The remaining notes are on the crystal's structure and ground state.", "Its volume ends 7% smaller than in the measured structure from which it began. The calculation leaves out thermal and zero-point expansion."]}, "run_times": {"this_property": ["Our DFT code, r²SCAN+rVV10 single point with density of states (62 atoms, 45 k-points, 336-point k-mesh for the density of states): 2.9 min on 16 vCPUs (AMD EPYC)."]}}